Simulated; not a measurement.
{"material": "amorphous Bi₅₉La₄₁ oxide", "family": "optical oxide films and glasses", "design": {"base": "Bi", "second": "La", "second_percent": 41, "third": null, "third_percent": 0, "fourth": null, "fourth_percent": 0}, "nominal_atomic_percent": {"Bi": 23.6, "La": 16.4, "O": 60.0}, "method": "One cell of this glass, which learned potentials quenched from the melt and DFT then relaxed. One cell's values scatter about the glass's. Springs kept the hot anions from pairing. So fast a quench leaves more disorder than a real glass has, and the composition may really crystallise or unmix. VASP then calculated the cells in r²SCAN+rVV10 at one k-point, without spin. A cell counts as relaxed if no force is over 0.15 eV/Å. A learned potential proposes how the ions follow a strain or a field, and directions in which it slides are pinned. That can leave one cell's modulus a fifth too high. The moduli are Voigt's averages, an upper bound. Neighbours are counted within 1.32 times the cation's usual distance to its three nearest anions, and their means are over the cations. The mean bond length averages each kind of bond's median. The formation energy is from the elements' crystals and molecules, whose runs had their own cutoff and k-meshes, with no correction. ε∞ and the Born charges are plain r²SCAN's. ε∞ and the Born charges are from our DFT code, by perturbation theory on a 3×3×3 mesh, and the ions' part of κ from its r²SCAN+rVV10 forces at one k-point. For the charges and the ions' part, our DFT code first relaxed each cell's atoms and volume again, in r²SCAN+rVV10. ε∞, the other values and any relaxed structure shown are of the cells as VASP had relaxed them. The spectrum is VASP's r²SCAN+U, with a U of 3 eV on La's 4f shell, in Dudarev's form. It is of independent electrons on a 2×2×2 mesh, with the empty bands raised by HSE06's shift from r²SCAN+U's levels. Tauc's line is fitted where α is 30,000 to 200,000 per cm, and no gap is given where it ends well below the cells' lowest transitions. The index is at 633 nm, from our DFT code's ε∞, with that spectrum's dispersion.", "check_against_measurements": {"summary": "Against measurements on dense films and bulk glasses of oxides and oxynitrides, this method's mean error, and its root-mean-square error in a change, were: density 1% low and 5% (45 cases); Young's modulus 18% low and 21% (29 cases); index 1% high and 3% (34 cases); dielectric constant κ 3% low and 37% (76 cases); Tauc gap 13% low and 23% (31 cases, and 1 with no value). Over amorphous materials of all sorts, they were 1% high and 2% for 50 bond lengths, and 1% high and 13% for 53 coordination numbers. No formation energy or thermal conductivity was compared. Those cases had ε∞, the Born charges and the forces from VASP, so the index and κ with our DFT code's haven't been compared with measurements. Those cases had no U on La, so the Tauc gap and the index with it haven't been compared with measurements.", "properties": {"density": {"bar": "met", "least_change_taken_as_resolved": "12%"}, "Young's modulus": {"bar": "missed, with an error in a change of 21% (23% among films), against a bar of 11% and 64% for predicting no change", "least_change_taken_as_resolved": "26%"}, "refractive index": {"bar": "missed, with an error in a change of 4.1% among films, against a bar of 3.5% and 19% for predicting no change", "least_change_taken_as_resolved": "7%"}, "dielectric constant κ": {"bar": "missed, with an error in a change of 37% (45% among films), against a bar of 15% and 90% for predicting no change", "least_change_taken_as_resolved": "57%"}, "Tauc gap": {"bar": "missed, with an error in a change of 23%, against a bar of 9% and 39% for predicting no change", "least_change_taken_as_resolved": "26%"}, "mean bond length": {"bar": "missed, with an error in a change of 2.7% among films, against a bar of 2% and 22% for predicting no change", "least_change_taken_as_resolved": "4%"}, "mean coordination number": {"bar": "missed, with an error in a change of 13% (15% among films), against a bar of 10% and 69% for predicting no change", "least_change_taken_as_resolved": "17%"}}}, "known_limit": "In the comparison with measurements, five of nine films with much La or Zr had a calculated κ of 1.6 to 1.8 times the measured one, though two of LaLuO₃ had a third too little. So a rise in κ that comes from adding either may not be real.", "atoms_in_the_cell": {"Bi": 23, "La": 17, "O": 60}, "density_g_per_cm3": 7.558, "youngs_modulus_gpa": 57.69, "mean_coordination": 5.425, "mean_bond_length_angstrom": 2.352, "formation_energy_ev_per_atom": -2.315, "static_dielectric_constant": 26.97, "refractive_index": 2.302, "tauc_gap_ev": 3.03, "bulk_modulus_gpa": 52.109, "shear_modulus_gpa": 21.928, "electronic_dielectric_constant": 4.957, "hse06_gap_between_levels_at_gamma_ev": 3.244, "failures": [], "structure_from_the_learned_potential": {"cubic_cell_side_angstrom": 12.322, "positions_angstrom": {"Bi": [[3.486, 6.699, 11.126], [11.604, 6.966, 11.092], [4.139, 10.227, 10.712], [2.883, 4.832, 6.799], [4.312, 11.007, 2.532], [1.027, 12.288, 12.127], [0.714, 11.946, 8.648], [10.095, 6.994, 6.395], [3.924, 4.92, 2.941], [7.591, 10.413, 0.551], [4.056, 1.758, 4.235], [1.639, 8.304, 7.774], [7.49, 1.351, 2.995], [9.501, 4.547, 9.288], [5.553, 7.39, 1.577], [6.81, 0.929, 10.947], [4.18, 8.11, 5.054], [1.297, 9.16, 1.296], [11.54, 2.675, 7.131], [10.344, 10.669, 10.73], [9.627, 11.985, 6.74], [11.024, 2.576, 0.466], [9.889, 7.442, 1.878]], "La": [[7.25, 9.988, 8.416], [1.492, 3.749, 9.988], [4.545, 11.247, 6.371], [7.355, 4.338, 0.83], [9.608, 4.256, 3.934], [5.577, 4.188, 9.888], [3.821, 0.923, 9.06], [6.976, 2.232, 6.887], [0.569, 7.416, 4.414], [1.158, 11.129, 5.212], [7.66, 7.218, 10.737], [10.722, 11.247, 2.338], [6.827, 6.511, 6.904], [1.026, 5.053, 1.247], [0.468, 1.947, 3.551], [4.058, 2.413, 0.534], [7.433, 10.067, 4.418]], "O": [[6.617, 7.828, 8.785], [11.176, 4.935, 10.61], [9.456, 11.515, 0.137], [2.445, 11.74, 7.394], [6.66, 4.356, 7.874], [3.807, 7.989, 0.569], [11.646, 0.068, 10.709], [3.259, 9.048, 6.779], [1.456, 1.456, 9.274], [7.791, 2.594, 4.641], [5.632, 11.772, 4.191], [3.623, 2.903, 10.549], [8.104, 4.656, 10.78], [5.519, 3.553, 2.128], [1.05, 3.86, 7.592], [8.777, 9.499, 2.114], [4.828, 1.222, 6.825], [6.2, 1.861, 9.213], [7.485, 11.478, 6.552], [12.222, 10.435, 0.281], [4.731, 6.218, 5.953], [9.248, 6.539, 8.798], [5.82, 9.101, 5.94], [3.418, 5.101, 8.787], [9.234, 1.606, 7.297], [1.404, 5.974, 11.266], [2.423, 11.403, 10.415], [6.759, 8.422, 0.302], [1.962, 6.18, 3.115], [11.533, 3.704, 2.209], [8.745, 12.034, 3.486], [0.773, 2.997, 12.213], [7.973, 9.885, 10.79], [2.299, 10.996, 1.39], [8.847, 5.375, 5.988], [9.63, 7.361, 12.037], [3.218, 10.383, 4.24], [5.902, 5.852, 11.688], [2.282, 0.869, 4.723], [3.348, 4.775, 0.907], [2.652, 3.235, 3.191], [0.39, 9.069, 6.209], [10.819, 6.489, 4.299], [9.44, 11.164, 8.712], [3.093, 8.488, 9.992], [5.098, 10.981, 8.9], [0.17, 9.418, 3.084], [1.723, 6.584, 6.481], [11.829, 0.903, 1.451], [8.824, 2.696, 1.943], [11.414, 3.068, 5.098], [8.632, 5.759, 2.213], [6.253, 2.686, 11.899], [12.081, 0.625, 6.936], [8.542, 8.336, 6.047], [3.951, 0.825, 2.324], [11.947, 6.919, 0.883], [11.911, 12.229, 4.034], [5.744, 8.863, 3.09], [4.875, 0.33, 11.368]]}}, "structure_relaxed_by_dft": {"cubic_cell_side_angstrom": 12.132, "positions_angstrom": {"Bi": [[3.505, 6.563, 10.999], [11.301, 6.678, 10.892], [4.131, 10.051, 10.586], [2.981, 4.671, 6.637], [4.121, 11.024, 2.404], [1.034, 0.032, 12.048], [0.696, 11.556, 8.663], [9.996, 7.03, 6.456], [3.869, 4.93, 2.922], [7.459, 10.087, 0.668], [4.075, 1.733, 4.371], [1.693, 7.998, 7.715], [7.276, 1.379, 2.83], [9.306, 4.425, 8.794], [5.572, 7.272, 1.6], [6.676, 0.85, 10.789], [4.056, 8.014, 4.826], [1.219, 8.892, 1.281], [11.504, 2.47, 7.112], [10.243, 10.471, 10.664], [9.603, 11.713, 6.572], [10.8, 2.61, 0.43], [9.563, 7.161, 1.961]], "La": [[7.236, 9.759, 8.257], [1.385, 3.731, 9.815], [4.501, 11.004, 6.346], [7.386, 4.337, 0.717], [9.425, 4.142, 3.975], [5.518, 4.117, 9.62], [3.675, 0.923, 8.948], [6.898, 2.01, 6.739], [0.486, 7.306, 4.385], [1.127, 10.97, 5.178], [7.648, 7.048, 10.528], [10.562, 11.073, 2.361], [6.674, 6.405, 6.661], [0.994, 5.08, 1.286], [0.51, 1.98, 3.448], [3.948, 2.514, 0.539], [7.388, 9.968, 4.379]], "O": [[6.493, 7.567, 8.621], [11.084, 4.653, 10.059], [9.196, 11.304, 0.199], [2.416, 11.472, 7.355], [6.523, 4.229, 7.573], [4.074, 8.12, 0.365], [11.402, 0.116, 10.593], [3.255, 8.824, 6.658], [1.285, 1.4, 9.083], [7.544, 2.581, 4.518], [5.368, 12.031, 4.166], [3.531, 2.885, 10.325], [7.897, 4.519, 10.31], [5.449, 3.618, 2.04], [1.136, 3.779, 7.411], [8.747, 9.413, 2.358], [4.611, 1.275, 6.642], [6.072, 1.772, 9.022], [7.254, 11.385, 6.486], [12.002, 10.271, 0.246], [4.672, 6.061, 5.62], [9.307, 6.556, 8.607], [5.754, 8.903, 5.77], [3.412, 5.188, 8.624], [9.19, 1.531, 7.144], [1.247, 5.899, 11.096], [2.367, 11.225, 10.313], [7.331, 7.908, 0.645], [2.014, 6.504, 2.924], [11.279, 3.769, 2.18], [8.527, 11.929, 3.48], [0.798, 3.004, 12.076], [7.778, 9.569, 10.662], [2.102, 10.897, 1.519], [8.836, 5.321, 6.075], [9.467, 6.188, 12.008], [3.229, 10.271, 4.208], [5.812, 5.864, 11.442], [2.198, 0.962, 4.776], [3.349, 5.002, 0.799], [2.353, 3.463, 2.908], [0.376, 8.919, 6.222], [10.537, 6.438, 4.054], [9.42, 10.866, 8.543], [3.044, 8.37, 9.781], [5.113, 10.838, 8.779], [0.138, 9.268, 3.081], [1.798, 6.394, 6.236], [11.601, 0.921, 1.424], [8.724, 2.675, 1.839], [11.294, 2.984, 5.093], [8.153, 5.608, 2.545], [6.197, 2.655, 11.714], [11.821, 0.323, 6.872], [8.426, 8.383, 6.152], [3.638, 0.986, 2.3], [11.766, 7.09, 0.914], [11.673, 12.08, 4.044], [5.762, 8.938, 2.903], [4.719, 0.316, 11.292]]}}, "run_times": ["r²SCAN response to a field in our DFT code, 6 runs (100 atoms): 41 to 56 s each on one H100.", "r²SCAN+rVV10 relaxation in our DFT code, 3 runs (100 atoms): 70 to 237 s each on 8 vCPUs (AMD EPYC).", "r²SCAN+rVV10 force constants in our DFT code, along moves proposed by the learned potential PET-MAD-S 1.6, 3 runs (100 atoms): 188 to 501 s each on 8 vCPUs (AMD EPYC, Intel Xeon)."]}